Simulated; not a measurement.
{"formula": "Ba6Y2PtRu3O18", "space_group": "P3m1", "property": "altermagnetism and spin splitting", "method": {"name": "r²SCAN", "program": "dft", "known_error": "Its classing of a given order agreed with a second analysis for all 137 antiferromagnets in our tests, so it is as sure as the calculated order and structure."}, "notes": ["The values leave out spin–orbit coupling.", "The remaining notes are on the crystal's structure and ground state.", "The magnetic orders were compared without spin–orbit coupling, which is strong on Ru, and can change which is lowest.", "r²SCAN can choose the wrong magnetic order, or give one to a crystal that really has none."], "caution": "The crystal's structure or ground state is in some doubt; see the notes after the results.", "values": {"is_altermagnet": false, "largest_spin_moment_within_a_sphere_μB": 1.46}, "structure": {"cell": {"a": 5.902, "c": 14.611}, "sites": [["Ba", "1a", 0, 0, 0], ["Ba", "1a", 0, 0, 0.4937], ["Ba", "1b", "1/3", "2/3", 0.1557], ["Ba", "1b", "1/3", "2/3", 0.8526], ["Ba", "1c", "2/3", "1/3", 0.3418], ["Ba", "1c", "2/3", "1/3", 0.6539], ["Y", "1a", 0, 0, 0.2472], ["Y", "1a", 0, 0, 0.751], ["Pt", "1b", "1/3", "2/3", 0.409], ["Ru", "1b", "1/3", "2/3", 0.5914], ["Ru", "1c", "2/3", "1/3", 0.0846], ["Ru", "1c", "2/3", "1/3", 0.9097], ["O", "3d", 0.1747, 0.8253, 0.3314], ["O", "3d", 0.1758, 0.8242, 0.6611], ["O", "3d", 0.4847, 0.5153, 0.5013], ["O", "3d", 0.5112, 0.4888, 0.9965], ["O", "3d", 0.8245, 0.1755, 0.1562], ["O", "3d", 0.824, 0.176, 0.8362]], "relaxed_in": "r²SCAN", "starting_structure": "a calculated one from the Materials Project"}, "ground_state": {"method": "r²SCAN", "program": "dft", "energy_above_hull_meV_per_atom": 3, "magnetic_order": "antiferromagnetic"}, "notes_on_the_results": {"notes": ["In the calculated order, spins are parallel out to 2.56 Å, and opposed in 2/3 of the Ru1–Ru3 pairs at 5.77 Å and in 2/3 of the Ru1–Ru1 pairs at 5.90 Å. An element's sites are numbered as they come in the structure. The real crystal's pattern can be another.", "It isn't an altermagnet, since a translation takes one spin's atoms to the other's, which makes the two spins' bands the same at every k-point. None of the orders that were searched is one.", "The remaining notes are on the crystal's structure and ground state.", "Without a U, the gap in r²SCAN of a compound with moments on an open d shell can be several times too narrow."]}}